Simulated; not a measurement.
{"formula": "ZrAgAu6", "space_group": "C2/m", "property": "electric field gradients and quadrupole couplings", "method": {"name": "r²SCAN", "program": "dft", "known_error": "These runs use's own PAW data, which differ from the ground state's."}, "notes": ["The gradients are for atoms at rest. Vzz is the tensor's principal value of largest size. A coupling is the size of eQVzz/h, for the isotope's tabulated quadrupole moment Q (Stone, IAEA, INDC(NDS)-0833, 2021). A site's number counts its element's sites in the structure's order.", "Spin–orbit coupling is left out, which can move the gradients at and beside Au. In our tests it moved some heavy elements' by next to nothing, and Bi's in Bi₂Se₃ by over half."], "caution": "Some of these results are doubtful; see the notes after them.", "structure": {"cell": {"a": 9.182, "b": 4.178, "c": 8.432, "beta": 117.75}, "sites": [["Zr", "2a", 0, 0, 0], ["Ag", "2c", 0, 0, 0.5], ["Au", "4i", 0.2481, 0, 0.3747], ["Au", "4i", 0.2498, 0, 0.8753], ["Au", "4i", 0.4977, 0, 0.751]], "relaxed_in": "r²SCAN", "starting_structure": "a calculated one from the Alexandria database"}, "values": {"sites": {"Zr": {"Vzz_1e21_V_per_m2": 2.78, "asymmetry": 0.95, "isotope": "91Zr", "quadrupole_coupling_size_MHz": 11.8, "highest_NQR_line_MHz": 3.15}, "Ag": {"Vzz_1e21_V_per_m2": -0.96, "asymmetry": 0.37}, "Au1": {"Vzz_1e21_V_per_m2": 5.54, "asymmetry": 0.12, "Vzz_axis": "at 70° to its shortest bond (to Au)", "isotope": "197Au", "quadrupole_coupling_size_MHz": 73.2, "highest_NQR_line_MHz": 36.7}, "Au2": {"Vzz_1e21_V_per_m2": -5.38, "asymmetry": 0.72, "Vzz_axis": "along its bonds to Ag and Au", "isotope": "197Au", "quadrupole_coupling_size_MHz": 71.1, "highest_NQR_line_MHz": 38.5}, "Au3": {"Vzz_1e21_V_per_m2": 4.79, "asymmetry": 0.95, "Vzz_axis": "along b", "isotope": "197Au", "quadrupole_coupling_size_MHz": 63.3, "highest_NQR_line_MHz": 36.1}}}, "ground_state": {"method": "r²SCAN", "program": "dft", "energy_above_hull_meV_per_atom": 30, "magnetic_order": "none"}, "notes_on_the_results": {"notes": ["By Löwdin's projections in the DFT code, Au1's d orbitals hold 9.74 electrons, and dxy + dx²−y² − (dxz + dyz)/2 − dz² is +0.04, with z along the axis of Vzz; Au2's d orbitals hold 9.65 electrons, and dxy + dx²−y² − (dxz + dyz)/2 − dz² is −0.04, with z along the axis of Vzz; Au3's d orbitals hold 9.70 electrons, and dxy + dx²−y² − (dxz + dyz)/2 − dz² is +0.02, with z along the axis of Vzz. These counts move charge from anions to cations, so they compare only between sites with like neighbours, and to about 0.03 electron. A positive imbalance makes Vzz more positive, but uneven p orbitals, which aren't counted, often outweigh it.", "The gradient at Au1, Au2 and Au3 is less sure than the known error says. Those of linear gold(I) were 11 to 38% too small, and those of square-planar gold(III) up to 1.9 mm/s off, most of all where the measured one is near zero.", "At Zr and Ag, a coarser mesh of k-points may change the gradient by up to a quarter, or by 0.04 × 10²¹ V/m² where it is small.", "Where the asymmetry is near 1, Vzz's sign and axis say little."]}, "run_times": {"this_property": ["r²SCAN single point with electric field gradients (8 atoms, 2,880 k-points): 31 s on 16 vCPUs (AMD EPYC).", "r²SCAN single point with electric field gradients on a coarser k-mesh as a check (8 atoms, 1,344 k-points): 2.4 min on 4 vCPUs (Intel Xeon).", "r²SCAN single point (8 atoms, 576 k-points): 16 s on 16 vCPUs (AMD EPYC).", "Together these used 22 vCPU-minutes."]}}